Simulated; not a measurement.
{"formula": "MoSeS", "space_group": "R3m", "property": "point defect", "of": {"defect": "interstitial S"}, "method": {"name": "r²SCAN+rVV10 supercell at one k-point, searched from several starting structures in PBEsol, corrected for its size, and set against HSE06's band edges", "program": "VASP 6.6.1, with our DFT code for the band edges and the permittivity, and pydefect 0.10.1 for the correction", "known_error": "This sort of defect wasn't checked systematically, but donors' levels deeper than 0.1 eV were 0.4 eV from measured ones on average, and anion vacancies' 0.6 eV; formation energies were 0.5 eV off for Schottky and Frenkel pairs, nearly all in halides, and a like calculation of neutral oxygen vacancies was 0.8 eV off."}, "notes": ["Charges from +2 to −2 were calculated, in a supercell of 48 atoms whose images lie 9.8 Å apart. There, at one mean-value k-point, away from Γ, VASP relaxed 16 defect structures with PBEsol, and then, with r²SCAN+rVV10, the best at each charge that the defect held. A relaxation stops, often at its first step in the second functional, once it is predicted to gain under 4 meV more in the first or 8 meV in the second, and that gain is counted. One that runs out of steps may have up to 50 meV left. The size correction (after Kumagai and Oba) uses a static permittivity of 6.6 to 16.0 by axis."], "caution": "Some of these results are doubtful; see the notes after them.", "structure": {"cell": {"a": 3.24, "c": 19.014}, "sites": [["Mo", "3a", 0, 0, 0], ["Se", "3a", 0, 0, 0.4223], ["S", "3a", 0, 0, 0.2534]], "relaxed_in": "r²SCAN+rVV10", "starting_structure": "a calculated one from the Open Quantum Materials Database"}, "values": {"host_band_gap_eV": 1.37, "stable_charges": [0], "transition_levels": [], "formation_energy_with_fermi_level_at_valence_band_top_eV": {"+2": 4.16, "+1": 3.93, "0": 3.53, "-1": 4.99, "-2": 6.63}, "formation_energy_with_fermi_level_in_mid_gap_eV": 3.53, "growth_for_these_energies": {"favours_the_defect": "most", "chemical_potentials_from_elements_at_0_K_eV": {"S": -0.35}, "in_equilibrium_with": ["the phases into which the crystal would decompose, in its place", "elemental Se", "solid MoS₂ from the Materials Project"]}, "opposite_growth": {"chemical_potentials_from_elements_at_0_K_eV": {"S": -1.49}, "in_equilibrium_with": ["the phases into which the crystal would decompose, in its place", "elemental Mo", "solid Mo₃Se₄S₂ from our own calculations"], "adds_to_formation_energy_eV": 1.13}}, "ground_state": {"method": "r²SCAN+rVV10", "program": "our DFT code", "energy_above_hull_meV_per_atom": 7, "magnetic_order": "none"}, "notes_on_the_results": {"notes": ["Aligned by the mean electrostatic potential, HSE06's valence-band top lies 0.24 eV below r²SCAN+rVV10's, and its conduction-band bottom 0.19 eV above r²SCAN+rVV10's, whose gap is 0.94 eV with the supercell's settings. Unless it is said below, a deep level stays put while those edges move, so its depth changes by that edge's shift.", "The defect is neutral at every Fermi level, with no level in the gap. No positive state was found to be stable in the gap (though the crossing (+1/0) lies only 0.40 eV inside the valence band). No negative state was found to be stable in the gap (though the crossing (0/−1) lies only 0.09 eV inside the conduction band).", "At a charge of 0, it has 1 S at 1.88 Å.", "At a charge of −2 it or the atoms near it can rearrange, but the best such structure that was found misses being stable by 0.37 eV where it comes nearest: it has 3 Se at 2.45 to 2.50 Å and 3 S at 2.58 Å.", "These energies put the crystal 7 meV per atom above its competing phases of other formulas, which is within the functional's error, so it is taken as level with them, which narrows the chemical potentials' range or fixes them. From its element at 0 K, whatever else that would form, it costs 0.35 eV less.", "At a charge of +1 and −1, where it isn't stable, the last carriers may be the band's own, which only so small a cell holds near the defect. Only its likeliest places were calculated, so a lower one may have been missed. Only the nearest neighbours are listed, so longer bonds may be left out.", "The remaining notes are on the crystal's structure and ground state.", "At its size, the gap in r²SCAN+rVV10 is typically 20 to 40% too narrow, by our tests, and can be under half the real one."]}, "run_times": {"this_property": ["Our DFT code, r²SCAN single point, 2 runs (3 atoms): 4 s (196 k-points) and 4 s (722 k-points) on 4 vCPUs (AMD EPYC).", "Our DFT code, r²SCAN single point with band energies, 3 runs (3 atoms): from 3 s (196 k-points, bands at 37 k-points) to 7 s (432 k-points, bands at 4 k-points) on 4 vCPUs (AMD EPYC), summing to 15 s.", "Our DFT code, HSE06 single point with band energies (3 atoms, 432 k-points, bands at 3 k-points): 31 s on 16 vCPUs (AMD EPYC).", "Our DFT code, r²SCAN DFPT Γ-point phonons, permittivity and Born charges with their ground state (3 atoms, 338 k-points, further k-points of its own for the field's response): 37 s on 4 vCPUs (AMD EPYC).", "pydefect, finite-size charge corrections, 15 runs: 2 to 3 s each on 4 vCPUs (AMD EPYC), summing to 34 s.", "Its runs, timed or not, include those on the perfect crystal, and any on an element, but not those behind its hull of competing phases."]}}